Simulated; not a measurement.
{"formula": "NbMnCoAl", "space_group": "F-43m", "property": "effective masses", "method": {"name": "r²SCAN without spin–orbit coupling or phonons, as the bare bands' conductivity masses, averaged over each edge's carriers at 300 K", "program": "The DFT code and BoltzTraP2 26.3.1", "known_error": "We have no test on the edges of a gap that may lie between d levels, whose masses depend strongly on the functional."}, "notes": ["The distance to the next band is the least at one k-point, among the states within 0.1 eV of the edge.", "The remaining notes are on the crystal's structure and ground state.", "r²SCAN puts the magnetic metals Cr, Fe and Co too low in energy beside many of their compounds, so one that has been made can seem unstable, most of all where that element is among its competing phases.", "In an intermetallic compound, boride, carbide or silicide of a transition metal, the gap in r²SCAN can be too wide as well as too narrow."], "caution": "Some of these results are doubtful; see the notes after them.", "structure": {"cell": {"a": 5.909}, "sites": [["Nb", "4a", 0, 0, 0], ["Mn", "4c", 0.25, 0.25, 0.25], ["Co", "4d", 0.75, 0.75, 0.75], ["Al", "4b", 0.5, 0.5, 0.5]], "relaxed_in": "r²SCAN", "starting_structure": "a calculated one from the Open Quantum Materials Database"}, "values": {"electron_mass_mₑ": 1.7, "electron_density_of_states_mass_mₑ": 3.4, "effective_density_of_conduction_states_at_300_K_per_cm3": 1.6e+20, "conduction_bottom_at": "X", "distance_to_the_next_conduction_band_eV": 0.04, "hole_mass_mₑ": 0.8, "hole_density_of_states_mass_mₑ": 2.4, "effective_density_of_valence_states_at_300_K_per_cm3": 9.6e+19, "valence_top_at": "Γ", "distance_to_the_next_valence_band_eV": 0.0}, "ground_state": {"method": "r²SCAN", "program": "dft", "energy_above_hull_meV_per_atom": 108, "magnetic_order": "none"}, "notes_on_the_results": {"notes": ["Three bands meet at the valence top, to within 5 meV.", "HSE06 puts the valence top at X, so the holes' masses may differ from these.", "With spin–orbit coupling the valence top is at X, so the holes' masses may differ from these.", "The gap of these bands, 0.43 eV, is well under HSE06's with spin–orbit coupling, 1.15, but HSE06 can overstate the gaps of such compounds, so either may be the nearer."]}, "run_times": {"this_property": ["r²SCAN single point with band energies, 6 runs (4 atoms, 432 k-points): from 6 s (bands at 45 k-points) to 14 s (bands at 176 k-points) on 4 vCPUs (AMD EPYC), summing to 66 s.", "BoltzTraP2, band interpolation and Boltzmann transport (4 atoms, 6 bands, 550 irreducible k-points): 47 s on 4 vCPUs (AMD EPYC).", "Together these used 7.5 vCPU-minutes."]}}